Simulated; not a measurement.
{"formula": "SeS2", "space_group": "C2", "property": "electric field gradients and quadrupole couplings", "method": {"name": "r²SCAN+rVV10", "program": "dft", "known_error": "In our tests on 74 crystals, 83 quadrupole couplings of various elements lay typically 10% from the measured ones, and within 25% four times in five, though small ones can be far off."}, "notes": ["The gradients are for atoms at rest. Vzz is the tensor's principal value of largest size. A coupling is the size of eQVzz/h, for the isotope's tabulated quadrupole moment Q (Stone, IAEA, INDC(NDS)-0833, 2021).", "The remaining notes are on the crystal's structure and ground state.", "Another structure of this formula, one from Alexandria in space group P1, lies 19 meV per atom below the crystal.", "The gap in r²SCAN+rVV10 is typically 20 to 30% too narrow, by our tests."], "values": {"sites": {"Se": {"Vzz_1e21_V_per_m2": -66.4, "asymmetry": 0.34}, "S": {"Vzz_1e21_V_per_m2": -26.4, "asymmetry": 0.5, "Vzz_axis": "at 89° to its shortest bond (to S)", "isotope": "33S", "quadrupole_coupling_size_MHz": 44.3, "highest_NQR_line_MHz": 23.1}}}, "structure": {"cell": {"a": 5.325, "b": 7.829, "c": 4.545, "beta": 121.3}, "sites": [["Se", "2a", 0, 0, 0], ["S", "4c", 0.1609, 0.8219, 0.4402]], "relaxed_in": "r²SCAN+rVV10", "starting_structure": "a calculated one from the Alexandria database"}, "ground_state": {"method": "r²SCAN+rVV10", "program": "dft", "energy_above_hull_meV_per_atom": 65, "magnetic_order": "none"}, "notes_on_the_results": {"notes": ["By Löwdin's projections, S's p orbital along the axis of Vzz holds 1.84 electrons, and the two across it 1.16 each on average. These counts move charge from anions to cations, so they compare only between sites with like neighbours, and to about 0.03 electron. In our tests such counts followed large changes of a gradient, but not always those of about 10%."]}, "run_times": {"this_property": ["r²SCAN+rVV10 single point with electric field gradients (3 atoms, 8×8×8 k-mesh): 11 s on 4 vCPUs (AMD EPYC).", "r²SCAN+rVV10 single point (3 atoms, 8×8×8 k-mesh): 13 s on 4 vCPUs (AMD EPYC).", "Together these used 96 vCPU-seconds."]}}